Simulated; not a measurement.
{"formula": "La2ZnTiO6", "space_group": "R-3", "property": "phonon spectrum", "method": {"name": "harmonic phonons by finite displacements in r²SCAN", "program": "Our DFT code for the forces and phonopy 4.13 for the dynamical matrices, with our own scripts for the force constants, their interpolation and the sums", "known_error": "In our tests of r²SCAN, 11 of 136 crystals with a measured structure had an imaginary mode, and in 7 crystals whose lowest mode was at 20i to 73i cm⁻¹, VASP's lay within 9 cm⁻¹ of it. Those tests had phonopy's usual interpolation, and not this one, which hasn't been tested against measurement. It's least sure for the softest sound waves, which it can make too stiff or too soft, above all in layers, chains or molecules."}, "notes": ["The force constants are from frozen waves at 4 distinct wavevectors, on a superlattice that is at least 11 Å across.", "The LO–TO splitting is from Born charges and ε∞ found by perturbation theory in our DFT code with r²SCAN.", "The zone's boundary is listed only where a wave doubles the cell.", "A negative frequency is an imaginary one.", "Wavevectors q are in the reciprocal axes of the conventional cell.", "The remaining notes are on the crystal's structure and ground state.", "In a wide-gap oxide of Ti, V, Nb, Ta, Mo or W, the gap in r²SCAN is typically 0 to 15% below the measured edge of absorption, by our tests."], "caution": "Some of these results are doubtful; see the notes after them.", "structure": {"cell": {"a": 5.623, "c": 13.456}, "sites": [["La", "6c", 0, 0, 0.2498], ["Zn", "3a", 0, 0, 0], ["Ti", "3b", 0, 0, 0.5], ["O", "18f", 0.0134, 0.432, 0.2485]], "relaxed_in": "r²SCAN", "starting_structure": "a calculated one from the Alexandria database"}, "values": {"has_imaginary_modes": true, "most_imaginary_frequency_cm-1": -31, "most_imaginary_at": "Γ", "highest_frequency_cm-1": 721, "optical_frequencies_at_gamma_cm-1": [-31, -31, 72, 101, 140, 140, 173, 173, 188, 188, 190, 257, 257, 316, 335, 357, 357, 379, 412, 433, 433, 463, 463, 497, 551, 551, 721], "frequencies_at_zone_boundary_cm-1": {"q = (0, 1/2, 1)": [47, 69, 79, 96, 98, 117, 142, 149, 164, 169, 194, 207, 208, 222, 269, 294, 307, 328, 338, 386, 400, 413, 460, 470, 505, 505, 537, 566, 632, 697], "q = (1/2, 0, 1/2)": [65, 70, 76, 86, 89, 95, 117, 131, 149, 155, 202, 206, 211, 240, 254, 287, 289, 326, 352, 361, 377, 408, 437, 464, 509, 519, 521, 540, 684, 709], "q = (0, 0, 3/2)": [80, 81, 81, 89, 89, 103, 172, 172, 178, 178, 201, 204, 204, 238, 294, 294, 321, 363, 382, 382, 401, 401, 440, 442, 459, 459, 538, 538, 679, 697]}, "dispersion_cm-1": {"(ζ, 0, 0)": {"ζ = 0": [-31, -31, 0, 0, 0, 72, 101, 140, 159, 173, 173, 188, 190, 208, 257, 309, 316, 335, 357, 379, 412, 433, 433, 463, 463, 497, 507, 551, 678, 721], "ζ = 3/4*": [73, 76, 81, 87, 99, 112, 149, 154, 166, 172, 182, 204, 216, 238, 277, 291, 308, 335, 359, 365, 390, 412, 456, 458, 481, 492, 528, 545, 665, 704], "ζ = 3/2": [47, 69, 79, 96, 98, 117, 142, 149, 164, 169, 194, 207, 208, 222, 269, 294, 307, 328, 338, 386, 400, 413, 460, 470, 505, 505, 537, 566, 632, 697]}, "(ζ, ζ, 0)": {"ζ = 0": [-31, -31, 0, 0, 0, 72, 101, 140, 159, 173, 173, 188, 190, 208, 257, 309, 316, 335, 357, 379, 412, 433, 433, 463, 463, 497, 507, 551, 678, 721], "ζ = 1/24*": [-31, -20, 17, 19, 33, 75, 100, 140, 157, 171, 172, 189, 191, 210, 257, 308, 315, 334, 357, 379, 405, 432, 441, 462, 463, 498, 508, 550, 678, 721], "ζ = 1/3*": [59, 65, 76, 82, 101, 109, 140, 155, 161, 172, 185, 201, 212, 239, 277, 281, 288, 325, 347, 373, 388, 404, 446, 486, 500, 513, 528, 549, 662, 700], "ζ = 1/2": [47, 69, 79, 96, 98, 117, 142, 149, 164, 169, 194, 207, 208, 222, 269, 294, 307, 328, 338, 386, 400, 413, 460, 470, 505, 505, 537, 566, 632, 697]}, "(0, 0, ζ)": {"ζ = 0": [-31, -31, 0, 0, 0, 101, 140, 140, 160, 173, 173, 188, 188, 257, 257, 279, 316, 357, 357, 379, 397, 427, 433, 433, 463, 463, 551, 551, 645, 721], "ζ = 3/4*": [55, 55, 70, 70, 86, 105, 157, 159, 159, 172, 172, 197, 197, 264, 276, 276, 316, 359, 359, 377, 416, 428, 428, 436, 459, 459, 544, 544, 656, 716], "ζ = 3/2": [80, 81, 81, 89, 89, 103, 172, 172, 178, 178, 201, 204, 204, 238, 294, 294, 321, 363, 382, 382, 401, 401, 440, 442, 459, 459, 538, 538, 679, 697]}}, "density_of_states": {"bin_width_cm-1": 40, "percent_of_modes": [1, 9, 11, 8, 11, 7, 4, 7, 6, 7, 4, 7, 6, 6, 0, 0, 3, 3, 0], "percent_imaginary": 0.1}, "mean_frequency_cm-1": null, "zero_point_energy_meV_per_atom": null, "vibrational_entropy_J_per_K_mol_atoms": null, "isochoric_heat_capacity_J_per_K_mol_atoms": null}, "ground_state": {"method": "r²SCAN", "program": "our DFT code", "energy_above_hull_meV_per_atom": 10, "magnetic_order": "none"}, "notes_on_the_results": {"notes": ["For the interpolation, each force constant, apart from the dipoles' part, which is summed by Ewald's method, is shared among its pair's periodic images, with weights that fall as the seventh power of their distance, and the shares are then adjusted to meet Born and Huang's conditions of rotational invariance and zero stress. That leaves the modes at the superlattice's own wavevectors as they were calculated.", "There are imaginary modes at 1 of the 4 wavevectors that were calculated. The lowest calculated mode is 31i cm⁻¹ at Γ. It has 79% of its kinetic energy on O and 21% on La. O moves furthest. So the crystal would distort at 0 K, unless zero-point motion prevents it. Heat can make such a structure stable, which harmonic phonons can't show.", "The optical frequencies at Γ are without the shift of the longitudinal modes, which takes none above the highest.", "The sums over the modes don't count as values, since they need every mode to be real. With every imaginary mode, which is 0.1% of all, taken as a real one of the same size, the sums over the zone give a mean frequency of 300 cm⁻¹, a zero-point energy of 55.8 meV per atom, and at 298 K an entropy of 23.9 and a heat capacity of 20.4 J/(K·mol of atoms). The lowest gap in the spectrum runs from 566 to 632 cm⁻¹.", "The dispersion's lines are in the reciprocal axes of the conventional cell, and run from Γ up to the wave that doubles the primitive cell. A point with * is interpolated, which is least sure for the lowest branches, and can make a real mode imaginary, or an imaginary one real. At ζ = 0 the longitudinal modes have their shift for that direction.", "The remaining notes are on the crystal's structure and ground state.", "The crystal lies 10 meV per atom above another structure of this formula, a measured one (COD 2100561) in space group P2_1/c."]}, "run_times": {"this_property": ["Our DFT code, r²SCAN single point, 13 runs (10 atoms, 128 k-points): 9 to 21 s each on 4 vCPUs (AMD EPYC), summing to 4.1 min.", "Our DFT code, r²SCAN single point, 38 runs (20 atoms, 64 k-points): 11 to 21 s each on 16 vCPUs (AMD EPYC), summing to 9.0 min.", "Our DFT code, r²SCAN DFPT permittivity and Born charges with their ground state (10 atoms, 4×4×4 k-mesh, further k-points of its own for the field's response): 10 s on 16 vCPUs (AMD EPYC).", "phonopy, phonon spectrum and thermal properties from given force constants (10 atoms): 3 s on 4 vCPUs (AMD EPYC).", "phonopy, phonon spectrum and thermal properties from given force constants (10 atoms): 14 s on 1 vCPU (Intel Xeon).", "phonopy, phonon density of states from given force constants (10 atoms): 5 s on 1 vCPU (Intel Xeon).", "phonopy, phonon dispersion from given force constants (10 atoms): 1 s on 1 vCPU (Intel Xeon).", "Together these used 2.7 vCPU-hours."]}}